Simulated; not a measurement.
{"formula": "Li3Er3SnS8", "space_group": "R-3m", "property": "refractive index and optical absorption", "method": {"name": "r²SCAN by independent particles, moved to HSE06's gap, without excitons, local fields, phonons or spin–orbit coupling", "program": "our DFT code", "known_error": "We have no test with 4f electrons held in the core, and in our tests on 54 other crystals with direct gaps over 1.2 eV, it missed the refractive index measured below the gap by 3% on average."}, "notes": ["The 4f electrons of Er are held in the core, so every transition from or to them is missing, and the real crystal can absorb light below these onsets.", "The onsets share the error of HSE06's gap. In our tests on six semiconductors with 4f electrons in the core, HSE06's gap was narrower than the measured one, mostly an edge of absorption, by 0.35 eV on average and by up to 0.6.", "The remaining notes are on the crystal's structure and ground state.", "Er is calculated as trivalent, with its 4f electrons held in the core, so their moment and levels are left out. Its PAW file is pslibrary's, regenerated with an added f projector that was set by agreement with VASP.", "The gap in r²SCAN is typically 20 to 30% too narrow, by our tests.", "The ground state's values with spin–orbit coupling are our DFT code's without it, plus the changes that VASP finds in r²SCAN, since our DFT code can't add it with our PAW files that hold 4f electrons in the core."], "caution": "Some of these results are doubtful; see the notes after them.", "values": {"refractive_index_at_long_wavelengths": 2.38, "electronic_permittivity": 5.65, "refractive_index_at_589_nm": 2.51, "refractive_index_at_589_nm_by_polarisation": {"across c": 2.57, "along c": 2.38}, "birefringence_at_long_wavelengths": 0.126, "birefringence_at_589_nm": 0.186, "abbe_number": null, "onset_of_direct_absorption_at_1_per_μm_eV": 1.81, "onset_above_band_gap_eV": 0.15, "onset_of_direct_absorption_at_10_per_μm_eV": 3.48, "direct_absorption_at_589_nm_per_μm": 1.4, "efficiency_of_an_ideal_solar_cell_0.5_μm_thick_by_direct_absorption_percent": 20.4}, "structure": {"cell": {"a": 7.685, "c": 18.489}, "sites": [["Li", "9d", 0.5, 0, 0.5], ["Er", "9e", 0.5, 0, 0], ["Sn", "3a", 0, 0, 0], ["S", "6c", 0, 0, 0.2516], ["S", "18h", 0.1584, 0.8416, 0.0807]], "relaxed_in": "r²SCAN", "starting_structure": "a calculated one from the Alexandria database"}, "ground_state": {"method": "r²SCAN", "program": "our DFT code", "energy_above_hull_meV_per_atom": 15, "magnetic_order_without_4f_moments": "none"}, "notes_on_the_results": {"notes": ["Every transition is moved up by 0.54 eV, which makes the least direct gap 1.70 eV, as in HSE06. The band gap in HSE06 is 1.66 eV, and without phonons nothing is absorbed between the two.", "The transition across r²SCAN's least direct gap, at Γ, is weak: its Kane energy 2|p|²/m is 0.29 eV, as a mean over polarisations (0.00 across c and 0.86 along c). The first transition at that point whose mean Kane energy is 1 eV or more lies 1.56 eV higher.", "The polarisations' onsets lie close together: their spread, from where one reaches 1 per μm to where all do, is 0.05 eV.", "Up to 9 eV, the mean ε₂, smoothed by 0.1 eV, has peaks of 4.7 at 4.6 eV and 10 at 7.2 eV.", "Light of 589 nm lies above the direct gap, so the index there is the real part of a complex one, which we haven't tested and which can change fast with the wavelength. The mean index rises by 0.0610 from 656 to 486 nm, for an Abbe number of 24.7, which doesn't count, since the crystal absorbs at or near those wavelengths.", "Sunlight (AM1.5G) offers 23.7 mA/cm² above the band gap of 1.66 eV, of which a film 500 nm thick on a mirror, with no reflection at its front, absorbs 16.4. With only the radiative loss of a perfect absorber with that gap, a film's efficiency would be 20.4%."]}, "run_times": {"this_property": ["Our DFT code, HSE06 single point with band energies (15 atoms, 4×4×4 k-mesh, bands at 1 k-point): 99 s on 16 vCPUs (Intel Xeon).", "Our DFT code, r²SCAN single point with independent-particle optics (15 atoms, 4×4×4 k-mesh, 128 bands, k·p interpolation between the k-points): 52 s on 4 vCPUs (Intel Xeon).", "Our DFT code, r²SCAN single point with independent-particle optics (15 atoms, 4×4×4 k-mesh, 1 k-point for the optics, 37 empty bands): 18 s on 4 vCPUs (Intel Xeon).", "Together these used 31 vCPU-minutes."]}}